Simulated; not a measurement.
{"series": "SiI2(CH3)2*, on the clean faces of conductors", "what_changes": "the face", "about": "These values are gathered from the members' own records, and the series may have further members that aren't given here. A pair of members is compared in the methods that have both. The methods disagree on it if two put it in opposite orders, each by more than any stated margin, and it's otherwise too close to tell if one is within that margin. Signs are counted likewise. A percentage is null where the mean size is within the margin. Agreement between methods doesn't show that they're right.", "quantities": [{"quantity": "the energy of SiI2(CH3)2(g) → SiI2(CH3)2*, in eV", "methods_and_checks": ["Plane-wave PAW DFT. rev-vdW-DF2 made the structures and vibrations, from starts that learned potentials proposed, and r²SCAN+rVV10, optB88-vdW and RPBE are single points on those structures. optB88-vdW is close kin to rev-vdW-DF2, so their agreement shows little, and RPBE has no dispersion, so it binds large fragments too weakly. A star marks what is adsorbed. Each fragment is alone in its cell on a clean face, where a film that grows is crowded and rough. Energies are electronic, with no zero-point energy unless they say so. Against 9 binding energies of H, O and small molecules on Ru, Rh and Ir, derived from measurements, the mean absolute error was 0.33 eV (29% of the mean size) in rev-vdW-DF2, 0.49 (43%) in r²SCAN+rVV10, 0.33 (29%) in optB88-vdW and 0.29 (25%) in RPBE. In rev-vdW-DF2, all of them were too strong. RPBE's error is mostly that of NH₃ and two alkanes, which it binds too weakly or not at all. In rev-vdW-DF2, 7 differences between them of over 0.2 eV (0.61 on average) were 25% off, and 100% had the right sign. So rev-vdW-DF2 missed our pass mark (0.2 eV and 25%, with differences under 50% off and 85% right in sign). Trends between faces are barely tested. No measured case had a halogen, a precursor or a large ligand, or was on Mo or a compound."], "members": [{"member": "Cu(111)", "rev-vdW-DF2": -0.75, "r²SCAN+rVV10": -0.99, "optB88-vdW": -0.85, "RPBE": 0.43}, {"member": "Mo(110)", "note": "In DFT 2 of its 5 starts didn't stay whole, and the lowest of those became Si(CH3)2* + 2 I*, so this minimum may be a high and short-lived one, whose energy is no guide to how strongly the face binds it.", "rev-vdW-DF2": -1.5, "r²SCAN+rVV10": -1.61, "optB88-vdW": -1.51, "RPBE": -0.21}], "agreement": {"margin": 0.05, "all methods but RPBE": {"on_each_member's_sign": {"agree": 2, "disagree": 0}, "on_each_pair's_order": {"agree": 1, "disagree": 0}}, "all methods": {"on_each_member's_sign": {"agree": 1, "disagree": 1}, "on_each_pair's_order": {"agree": 1, "disagree": 0}}, "r²SCAN+rVV10 against rev-vdW-DF2": {"on_each_member's_sign": {"agree": 2, "disagree": 0}, "on_each_pair's_order": {"agree": 1, "disagree": 0}, "mean_difference": -0.175, "mean_absolute_difference_as_percent_of_the_mean_size": 15.6, "mean_absolute_difference_in_changes_between_members_as_percent_of_their_mean_size": 17.3}, "optB88-vdW against rev-vdW-DF2": {"on_each_member's_sign": {"agree": 2, "disagree": 0}, "on_each_pair's_order": {"agree": 1, "disagree": 0}, "mean_difference": -0.055, "mean_absolute_difference_as_percent_of_the_mean_size": 4.9, "mean_absolute_difference_in_changes_between_members_as_percent_of_their_mean_size": 12.0}, "RPBE against rev-vdW-DF2": {"on_each_member's_sign": {"agree": 1, "disagree": 1}, "on_each_pair's_order": {"agree": 1, "disagree": 0}, "mean_difference": 1.23, "mean_absolute_difference_as_percent_of_the_mean_size": 109.8, "mean_absolute_difference_in_changes_between_members_as_percent_of_their_mean_size": 14.7}}}]}